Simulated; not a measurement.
{"formula": "LaAlSi", "space_group": "I4_1md", "property": "orbital make-up of the electronic states", "method": {"name": "r²SCAN, with Löwdin's projections of the states", "program": "our DFT code", "known_error": "In our tests on 61 crystals, our DFT code and VASP agreed within 0.05 eV on a centre and 1 point on a share nine times in ten, but another choice of orbitals often changes a share by 10 to 60% of itself, and typically moves a centre by 0.1 eV, or by 0.3 for an early metal's d and 0.7 for a metal's p."}, "notes": ["Our DFT code projects the states on free atoms' orbitals, made orthogonal by Löwdin's method, and our own script averages over energy, so counts and shares are approximate.", "A shell's centre is the mean energy of the middle 80% of its filled states, over all its element's atoms, and its marks are the means around their 10% and 90% points. Its count includes its share of the bonds, so a formally empty shell has one too.", "Energies are from the Fermi level, and states are counted down to −12 eV, or −17 for La 5d, Al 3p and Si 3p. A shell may have gaps between its marks, so its centre is a mean and needn't be a level. Weight in a distant band can pull a mark far out, and the centre too.", "Densities of states are of both spins, and are converged to about 5%, except beside narrow peaks and in dips. Those at the Fermi level are averaged over about 0.1 eV, so beside a steep edge they take in its tail.", "The rest of the states lies in shells that aren't named, such as most elements' outer s, or in no orbital, as between the atoms. Most metals' empty p shells aren't projected on, so their neighbours' counts and shares take in part of that weight.", "The d shell of La is wide enough to take in part of the neighbours' states, so its weight in the filled states and at the Fermi level can be too high.", "The f shell of La is empty in the free atom, so its count is mixed in from other states, and its weight in the filled states and at the Fermi level depends much on the projection."], "structure": {"cell": {"a": 4.338, "c": 14.659}, "sites": [["La", "4a", 0, 0, 0], ["Al", "4a", 0, 0, 0.4167], ["Si", "4a", 0, 0, 0.5836]], "relaxed_in": "r²SCAN", "starting_structure": "a calculated one from the Materials Project"}, "values": {"filled_shells": {"La 5d": {"electrons_per_atom": 2.3, "centre_eV": -2.17, "lower_mark_eV": -6.9, "upper_mark_eV": -0.5}, "La 4f": {"electrons_per_atom": 0.1, "centre_eV": -2.01, "lower_mark_eV": -5.5, "upper_mark_eV": -0.4}, "Al 3p": {"electrons_per_atom": 2.0, "centre_eV": -3.26, "lower_mark_eV": -8.5, "upper_mark_eV": -0.9}, "Si 3p": {"electrons_per_atom": 3.0, "centre_eV": -3.04, "lower_mark_eV": -5.8, "upper_mark_eV": -1.5}}, "states_at_the_fermi_level_per_eV_per_atom": 0.11, "mean_states_per_eV_per_atom_in_ranges_from_the_fermi_level": {"−1.5 to 0 eV": 0.44, "−0.3 to 0 eV": 0.2, "0 to 0.3 eV": 0.19, "0 to 1.5 eV": 0.61}, "shares_at_the_fermi_level_percent": {"La 5d": 50, "Al 3p": 18, "Si 3p": 14, "La 4f": 8, "the rest": 10}, "states_at_the_fermi_level_per_eV_per_atom_of_its_element": {"La 5d": 0.17, "La 4f": 0.028, "Al 3p": 0.06, "Si 3p": 0.046}}, "ground_state": {"method": "r²SCAN", "program": "our DFT code", "energy_above_hull_meV_per_atom": 0, "magnetic_order": "none"}, "notes_on_the_results": {"notes": ["Within 1.5 eV of the Fermi level the density of states, per eV and atom and averaged over about 0.1 eV, is highest (1.07) at +1.40 eV. Within 1.5 eV of the Fermi level it is lowest (0.089) at −0.05 eV."]}, "run_times": {"this_property": ["Our DFT code, r²SCAN single point with density of states (6 atoms, 9×9×9 k-mesh, 16×16×16 k-mesh for the density of states): 16 s on 16 vCPUs (AMD EPYC)."]}}